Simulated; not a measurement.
{"formula": "Na3Ca2PaSe6", "space_group": "C2/m", "property": "relaxed structure and formation energy", "method": {"name": "r²SCAN+rVV10", "program": "dft", "known_error": "On compounds of Pa to Cm in our tests, with or without rVV10, it missed over 50 measured formation enthalpies by 0.07 to 0.08 eV per atom and 147 volumes by 2.2% on average. Its competing phases and elements may have used any of our builds. Put on one zero, their energies agreed within 0.13 meV per atom in nine of ten, but about one magnetic run in fifty ended in another state."}, "notes": ["A learned potential took the relaxation's first steps, and DFT finished it. No distortion of lower symmetry was looked for, except any that an order of spins or orbitals brings, so the crystal may be unstable against one.", "The values with spin–orbit coupling rest on a further run, with no atom moved. All the others leave it out. With Pa to Cm we haven't tested the coupling's effect on the formation energy against measurement, and it can differ much between functionals and between programs.", "The hull is built from a list of measured and predicted phases of these elements, in the same method. Most of those were relaxed by a learned potential and then loosely by DFT, which in a few left the potential's cell as it was.", "In our tests the cohesive energies of Th to Cm missed by up to 1 eV per atom.", "A label such as Na1 counts that element's sites, in the structure's order.", "The formation energy is relative to bcc Na, fcc Ca, tetragonal Pa and trigonal Se.", "Our list of phases has no other structure of this formula, so none was compared.", "Few compounds of Pa have been made, so a missing competing phase is likelier than usual.", "Protactinium has no stable isotope, so this crystal is radioactive.", "The gap in r²SCAN+rVV10 is typically 20 to 30% too narrow, by our tests.", "With spin–orbit coupling a gap in r²SCAN+rVV10 is usually too narrow, so it needn't be nearer the real one than the gap without."], "values": {"formation_energy_eV_per_atom": -1.813, "energy_above_hull_meV_per_atom": 0, "cohesive_energy_eV_per_atom": 4.39, "band_gap_eV": 1.99, "gap_is_direct": false, "least_direct_gap_eV": 2.01, "density_g_per_cm3": 4.61, "volume_Å3_per_atom": 25.65, "magnetic_order": "none", "formation_energy_with_spin_orbit_eV_per_atom": -1.82, "band_gap_with_spin_orbit_eV": 1.85, "least_direct_gap_with_spin_orbit_eV": 1.85, "dimensions_of_bonding": 3, "is_polar": false, "nearest_neighbours_Å": {"Pa–Se": 2.78, "Ca–Se": 2.93, "Na–Se": 2.97}, "neighbours": {"Na1": "6 Se (4 at 2.97 and 2 at 3.12 Å) [NaSe₆ octahedron, angles 84 to 96°]", "Na2": "6 Se (2 at 2.97, 2 at 3.00 and 2 at 3.07 Å) [NaSe₆ octahedron, angles 83 to 94°]", "Ca": "6 Se (2 at 2.93 and 4 at 2.94 Å) [CaSe₆ octahedron, angles 84 to 94°]", "Pa": "6 Se (2 at 2.78 and 4 at 2.79 Å) [PaSe₆ octahedron]", "Se1": "1 Pa at 2.78 Å, 2 Ca at 2.93 Å and 3 Na (2 at 3.00 and 1 at 3.12 Å)", "Se2": "1 Pa at 2.79 Å, 2 Ca at 2.94 Å and 3 Na (2 at 2.97 and 1 at 3.07 Å)"}, "lowest_mixture_of_other_formulas": [{"formula": "Na3PaSe4", "space_group": "P2/c", "share_of_atoms": 0.667, "formation_energy_eV_per_atom": -1.528, "structure_is_by_analogy": true}, {"formula": "CaSe", "space_group": "Fm-3m", "share_of_atoms": 0.333, "formation_energy_eV_per_atom": -2.337, "structure_is_from": "the Materials Project"}], "energy_above_that_mixture_meV_per_atom": -16}, "structure": {"cell": {"a": 7.218, "b": 12.5, "c": 7.239, "beta": 109.48}, "sites": [["Na", "2a", 0, 0, 0], ["Na", "4g", 0, 0.3301, 0], ["Ca", "4h", 0, 0.1665, 0.5], ["Pa", "2d", 0, 0.5, 0.5], ["Se", "4i", 0.2613, 0, 0.7323], ["Se", "8j", 0.2368, 0.3413, 0.7346]], "relaxed_in": "r²SCAN+rVV10", "before_relaxation": {"source": "a calculated one from the Alexandria database", "space_group": "C2/m", "cell": {"a": 7.3, "b": 12.645, "c": 7.356, "beta": 109.45}, "sites": [["Na", "2a", 0, 0, 0], ["Na", "4g", 0, 0.3305, 0], ["Ca", "4h", 0, 0.1666, 0.5], ["Pa", "2d", 0, 0.5, 0.5], ["Se", "4i", 0.2611, 0, 0.7285], ["Se", "8j", 0.2351, 0.3419, 0.7313]]}}, "notes_on_the_results": {"notes": ["Through its 6 Se, each Na shares edges with 6 Na, 4 Ca and 2 Pa, and corners with 4 Ca and 2 Pa. Through its 6 Se, Ca shares edges with 6 Na, 3 Ca and 3 Pa, and corners with 6 Na. Through its 6 Se, Pa shares edges with 6 Na and 6 Ca, and corners with 6 Na.", "The relaxed crystal is itself among the listed phases, one from Alexandria.", "No moments survive from a start with parallel spins.", "The band gap is indirect, from a point near k = (0.29, 0.34, −0.18) to the zone-boundary point k = (0, 1, 0.5). The least direct gap lies at a point near k = (0.32, 0.38, −0.2). Here k is in the reciprocal axes of the conventional cell."]}, "run_times": {"relaxation_and_ground_state": ["The learned potential PET-MAD, first guess at the structure, which DFT may not use (12 atoms): 13 s on 4 vCPUs (AMD EPYC).", "r²SCAN+rVV10 single point, 2 runs (12 atoms): 16 s (3×3×3 k-mesh) and 21 s (32 k-points, spin-polarised) on 4 vCPUs (Intel Xeon).", "r²SCAN+rVV10 single point (12 atoms, 5×5×5 k-mesh): 13 s on 16 vCPUs (Intel Xeon).", "r²SCAN+rVV10 relaxation (12 atoms, 32 k-points, 5 steps): 8 s on 16 vCPUs (Intel Xeon).", "r²SCAN+rVV10 single point with band energies, 3 runs (12 atoms, 32 k-points): from 9 s (bands at 34 k-points) to 17 s (bands at 80 k-points) on 16 vCPUs (Intel Xeon), summing to 39 s.", "r²SCAN+rVV10+SOC single point with band energies, 2 runs (12 atoms, 3×3×3 k-mesh): 18 s (with a search for the band edges over many further k-points) and 23 s (bands at 13 k-points) on 16 vCPUs (Intel Xeon).", "Together these used 30 vCPU-minutes."]}}